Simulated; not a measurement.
{"formula": "RaSr2Mn2Si4O14", "space_group": "C2", "property": "electric field gradients and quadrupole couplings", "method": {"name": "r²SCAN+U (U = 1.7 eV on Mn)", "program": "dft", "known_error": "In our tests on 74 crystals, none a known magnet or with a U, 83 quadrupole couplings lay typically 10% from the measured ones, but small ones can be far off, and in four salts with nearly degenerate d orbitals Fe's Mössbauer splittings were mostly 1.6 to 3 times too large."}, "notes": ["The gradients are for atoms at rest. Vzz is the tensor's principal value of largest size. A coupling is the size of eQVzz/h, for the isotope's tabulated quadrupole moment Q (Stone, IAEA, INDC(NDS)-0833, 2021). A site's number counts its element's sites in the structure's order.", "We haven't compared a gradient at Ra with measurement, so the known error doesn't cover it.", "The gradients are those of the magnetic state, whose order, uneven filling of the orbitals or slight distortion can give a site a gradient or an asymmetry that the structure's symmetry forbids. Where it makes a site's atoms differ, the largest is given. An NQR line leaves out the hyperfine field of that order, which would split it.", "The values leave out spin–orbit coupling.", "The remaining notes are on the crystal's structure and ground state.", "Nearly all the compounds of Ra from which the hull is built are copies of like elements' compounds, so a missing competing phase is likelier than usual.", "In our tests on oxides, the gap in r²SCAN with a U missed measured ones by 0.5 eV on average, and was about as often too wide as too narrow.", "r²SCAN+U can choose the wrong magnetic order, or give one to a crystal that really has none."], "caution": "The crystal's structure or ground state is in some doubt; see the notes after the results.", "structure": {"cell": {"a": 14.767, "b": 7.817, "c": 5.181, "beta": 93.19}, "sites": [["Ra", "2a", 0, -0.0007, 0], ["Sr", "4c", 0.2032, 0.3218, 0.9811], ["Mn", "2a", 0, 0.5256, 0], ["Mn", "2b", 0, 0.3348, 0.5], ["Si", "4c", 0.1312, 0.6492, 0.4616], ["Si", "4c", 0.1756, 0.0272, 0.5116], ["O", "4c", 0.0593, 0.35, 0.1927], ["O", "4c", 0.0631, 0.6985, 0.2202], ["O", "4c", 0.0987, 0.1452, 0.6274], ["O", "4c", 0.0986, 0.5116, 0.6685], ["O", "4c", 0.1621, 0.8279, 0.6192], ["O", "4c", 0.1872, 0.0319, 0.2078], ["O", "4c", 0.2268, 0.5836, 0.3306]], "relaxed_in": "r²SCAN+U (U = 1.7 eV on Mn)", "starting_structure": "a guess, made by putting other elements into another crystal's structure, with its cell estimated from like compounds, by learned potentials and a fit to DFT's volumes"}, "values": {"sites": {"Ra": {"Vzz_1e21_V_per_m2": 21.8, "asymmetry": 0.67}, "Sr": {"Vzz_1e21_V_per_m2": -6.27, "asymmetry": 0.4, "isotope": "87Sr", "quadrupole_coupling_size_MHz": 46.3, "highest_NQR_line_MHz": 7.61}, "Mn1": {"Vzz_1e21_V_per_m2": 2.38, "asymmetry": 0.09, "Vzz_axis": "at 83° to its shortest bond (to O)", "isotope": "55Mn", "quadrupole_coupling_size_MHz": 19.0, "highest_NQR_line_MHz": 5.69}, "Mn2": {"Vzz_1e21_V_per_m2": -1.9, "asymmetry": 0.29, "Vzz_axis": "at 31° to its shortest bond (to O)", "isotope": "55Mn", "quadrupole_coupling_size_MHz": 15.2, "highest_NQR_line_MHz": 4.48}, "Si1": {"Vzz_1e21_V_per_m2": -3.78, "asymmetry": 0.75}, "Si2": {"Vzz_1e21_V_per_m2": -3.97, "asymmetry": 0.61}, "O1": {"Vzz_1e21_V_per_m2": -7.0, "asymmetry": 0.61, "isotope": "17O", "quadrupole_coupling_size_MHz": 4.33, "highest_NQR_line_MHz": 1.22}, "O2": {"Vzz_1e21_V_per_m2": 5.9, "asymmetry": 0.46, "isotope": "17O", "quadrupole_coupling_size_MHz": 3.65, "highest_NQR_line_MHz": 1.05}, "O3": {"Vzz_1e21_V_per_m2": 5.4, "asymmetry": 0.47, "isotope": "17O", "quadrupole_coupling_size_MHz": 3.34, "highest_NQR_line_MHz": 0.963}, "O4": {"Vzz_1e21_V_per_m2": 5.05, "asymmetry": 0.8, "isotope": "17O", "quadrupole_coupling_size_MHz": 3.12, "highest_NQR_line_MHz": 0.854}, "O5": {"Vzz_1e21_V_per_m2": 7.49, "asymmetry": 0.44, "isotope": "17O", "quadrupole_coupling_size_MHz": 4.63, "highest_NQR_line_MHz": 1.34}, "O6": {"Vzz_1e21_V_per_m2": 4.32, "asymmetry": 0.09, "isotope": "17O", "quadrupole_coupling_size_MHz": 2.67, "highest_NQR_line_MHz": 0.8}, "O7": {"Vzz_1e21_V_per_m2": 6.86, "asymmetry": 0.45, "isotope": "17O", "quadrupole_coupling_size_MHz": 4.25, "highest_NQR_line_MHz": 1.23}}}, "ground_state": {"method": "r²SCAN+U", "program": "dft", "energy_above_hull_meV_per_atom": 0, "magnetic_order": "ferromagnetic", "kind_of_order_is_decided_in_this_method": false}, "notes_on_the_results": {"notes": ["By Löwdin's projections, Mn1's d orbitals hold 5.03 electrons, and dxy + dx²−y² − (dxz + dyz)/2 − dz² is −0.32, with z along the axis of Vzz; Mn2's d orbitals hold 5.01 electrons, and dxy + dx²−y² − (dxz + dyz)/2 − dz² is +0.21, with z along the axis of Vzz. These counts move charge from anions to cations, so they compare only between sites with like neighbours, and to about 0.03 electron. A positive imbalance makes Vzz more positive, but uneven p orbitals, which aren't counted, often outweigh it.", "The remaining notes are on the crystal's structure and ground state.", "The magnetic order is undecided, since the lowest states are too close to rank with confidence.", "The electrons with a U may settle in several states, and this is the lowest that a search found in this cell."]}, "run_times": {"this_property": ["r²SCAN+U single point with electric field gradients (23 atoms, 240 k-points, spin-polarised): 47 s on 16 vCPUs (AMD EPYC).", "r²SCAN+U single point (23 atoms, 240 k-points, spin-polarised): 2.7 min on 16 vCPUs (Intel Xeon).", "Together these used 55 vCPU-minutes."]}}